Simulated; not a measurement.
{"formula": "SrFe2IrO6(O2)", "space_group": "P-1", "property": "electric field gradients and quadrupole couplings", "method": {"name": "r²SCAN+U (U = 2.5 eV on Fe)", "program": "dft", "known_error": "These runs use the DFT code's usual PAW data, as the ground state did."}, "notes": ["The gradients are for atoms at rest. Vzz is the tensor's principal value of largest size. A coupling is the size of eQVzz/h, for the isotope's tabulated quadrupole moment Q (Stone, IAEA, INDC(NDS)-0833, 2021). A site's number counts its element's sites in the structure's order.", "Spin–orbit coupling is left out, which can move the gradients at and beside Ir. In our tests it moved some heavy elements' by next to nothing, and Bi's in Bi₂Se₃ by over half.", "The gradients are those of the magnetic state, whose order, uneven filling of the orbitals or slight distortion can give a site a gradient or an asymmetry that the structure's symmetry forbids. Where it makes a site's atoms differ, the largest is given. An NQR line leaves out the hyperfine field of that order, which would split it.", "The gradient at Ir depends on how its open d shell is filled, which spin–orbit coupling, left out here, can change. In our tests on four salts of Fe with nearly degenerate d orbitals, the splittings were mostly 1.6 to 3 times too large.", "The remaining notes are on the crystal's structure and ground state.", "The ground state's two gaps alone don't show whether spin–orbit coupling has inverted the bands.", "The magnetic orders were compared without spin–orbit coupling, which is strong on Ir, and can change which is lowest.", "r²SCAN+U can choose the wrong magnetic order, or give one to a crystal that really has none."], "caution": "Some of these results are doubtful; see the notes after them.", "values": {"sites": {"Sr": {"Vzz_1e21_V_per_m2": -11.2, "asymmetry": 0.4, "isotope": "87Sr", "quadrupole_coupling_size_MHz": 82.6, "highest_NQR_line_MHz": 13.6}, "Fe": {"Vzz_1e21_V_per_m2": -8.95, "asymmetry": 0.72}, "Ir": {"Vzz_1e21_V_per_m2": -9.43, "asymmetry": 0.31, "Vzz_axis": "at 86° to its shortest bond (to O)", "isotope": "191Ir", "quadrupole_coupling_size_MHz": 186, "highest_NQR_line_MHz": 94.5}, "O1": {"Vzz_1e21_V_per_m2": 7.55, "asymmetry": 0.26, "isotope": "17O", "quadrupole_coupling_size_MHz": 4.67, "highest_NQR_line_MHz": 1.38}, "O2": {"Vzz_1e21_V_per_m2": 7.57, "asymmetry": 0.24, "isotope": "17O", "quadrupole_coupling_size_MHz": 4.69, "highest_NQR_line_MHz": 1.39}, "O3": {"Vzz_1e21_V_per_m2": -8.37, "asymmetry": 1.0, "isotope": "17O", "quadrupole_coupling_size_MHz": 5.18, "highest_NQR_line_MHz": 1.37}, "O4": {"Vzz_1e21_V_per_m2": 28.7, "asymmetry": 0.38, "isotope": "17O", "quadrupole_coupling_size_MHz": 17.7, "highest_NQR_line_MHz": 5.18}}}, "structure": {"cell": {"a": 4.549, "b": 4.581, "c": 7.093, "alpha": 90.93, "beta": 89.72, "gamma": 91.47}, "sites": [["Sr", "1a", 0, 0, 0], ["Fe", "2i", 0.4819, 0.5149, 0.3008], ["Ir", "1b", 0, 0, 0.5], ["O", "2i", 0.2168, 0.1837, 0.2993], ["O", "2i", 0.1991, 0.2056, 0.7031], ["O", "2i", 0.2846, 0.7001, 0.5069], ["O", "2i", 0.3792, 0.591, 0.0335]], "relaxed_in": "r²SCAN+U (U = 2.5 eV on Fe)", "starting_structure": "a calculated one from the Alexandria database"}, "ground_state": {"method": "r²SCAN+U", "program": "dft", "energy_above_hull_meV_per_atom": 142, "magnetic_order": "antiferromagnetic"}, "notes_on_the_results": {"notes": ["By Löwdin's projections in the DFT code, Ir's d orbitals hold 6.54 electrons, and dxy + dx²−y² − (dxz + dyz)/2 − dz² is −0.01, with z along the axis of Vzz. These counts move charge from anions to cations, so they compare only between sites with like neighbours, and to about 0.03 electron. A positive imbalance makes Vzz more positive, but uneven p orbitals, which aren't counted, often outweigh it.", "The gradient at Ir is less sure than the known error says.", "At Sr, Fe, O1, O2, O3 and O4, a coarser mesh of k-points may change the gradient by up to a quarter, or by 0.04 × 10²¹ V/m² where it is small.", "Where the asymmetry is near 1, Vzz's sign and axis say little.", "The remaining notes are on the crystal's structure and ground state.", "The electrons with a U may settle in several states, and this is the lowest that a search found in this cell.", "The crystal comes out as a metal with its U, which suits insulators: a U favours moments, and an order of charges or orbitals that would open a gap can be missed."]}, "run_times": {"this_property": ["r²SCAN+U single point with electric field gradients (24 atoms, 600 k-points, spin-polarised): 3.5 min on 16 vCPUs (Intel Xeon).", "r²SCAN+U single point with electric field gradients on a coarser k-mesh as a check (24 atoms, 324 k-points, spin-polarised): 76 s on 16 vCPUs (Intel Xeon).", "r²SCAN+U single point (24 atoms, 324 k-points, spin-polarised): 1.8 min on 16 vCPUs (AMD EPYC).", "Together these used 1.7 vCPU-hours."]}}